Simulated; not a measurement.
{"formula": "ZrNi4Ge2", "space_group": "P4_2/mnm", "property": "optical response and colour of a metal", "method": {"name": "r²SCAN", "program": "dft", "known_error": "In our tests on 21 metals, its reflectance near 633 nm missed the measured one by 4 percentage points in the median, but by 19 to 28 in copper, TiN and AuAl₂, and in an earlier test by 38 in VN."}, "notes": ["The spectrum is that of independent particles, without local fields or spin–orbit coupling. The free electrons' damping isn't calculated, but taken as 0.1 eV. The transitions between bands are smeared by 0.1 eV, and their lifetimes, which would smooth peaks and dips, are left out.", "A reflectance is a flat surface's at normal incidence, and the colour is that of its mirror reflection in daylight. They and ε are means over polarisations. The film is free-standing and has that mean ε, and the sunlight is AM1.5G. The sphere is far smaller than the wavelength, and a value for a range is a mean over photon energy.", "The lowest plasmon is taken as the first energy at which ε₁ rises through zero with an ε₂ under 2, or under 5 if that zero is sharp. The strongest peak of energy loss can lie far higher. Over 8 eV ε₁ often grazes zero, so the plasmon can be many eV wide, and another zero could have counted. Its energy hasn't been tested against measurement."], "structure": {"cell": {"a": 7.003, "c": 3.758}, "sites": [["Zr", "2a", 0, 0, 0], ["Ni", "8i", 0.1506, 0.5924, 0], ["Ge", "4f", 0.2837, 0.2837, 0]], "relaxed_in": "r²SCAN", "starting_structure": "a calculated one from the Alexandria database"}, "values": {"unscreened_plasma_energy_of_free_electrons_eV": 3.04, "least_unscreened_plasma_energy_over_polarisations_eV": 2.87, "polarisation_of_plasmon_and_onset": "along c", "lowest_plasmon_eV": 18.27, "interband_onset_eV": null, "reflectance_percent": {"450 nm": 46, "550 nm": 51, "633 nm": 58, "650 nm": 59}, "permittivity_at_633_nm": {"ε1": -5.3, "ε2": 16}, "interband_ε2": {"0.5 eV": 112, "0.75 eV": 60, "1 eV": 33, "1.25 eV": 37, "1.5 eV": 27, "2 eV": 15, "3 eV": 11, "5 eV": 8.7}, "plasmonic_quality_−ε1/ε2_at_633_nm": 0.33, "colour_CIELAB": {"L*": 77, "a*": 2, "b*": 7, "C*": 7}, "sunlight_absorbed_by_an_opaque_piece_percent": 40, "daylight_through_a_10_nm_film_percent": 30, "width_of_hyperbolic_range_eV": 0.0, "absorption_of_a_small_sphere_in_water_um2_per_um3": {"400 to 700 nm": 20, "700 to 1350 nm": 4.7}, "mean_interband_ε2_from_800_to_2500_nm": 48}, "ground_state": {"method": "r²SCAN", "program": "dft", "energy_above_hull_meV_per_atom": 31, "magnetic_order": "none"}, "notes_on_the_results": {"notes": ["The free electrons' plasma energy is 3.04 eV (2.9 across c and 3.4 along c). The plasmon is given for light polarised along c, where the crystal conducts best. That polarisation's ε₁ first rises through zero at 2.46 eV, but with an ε₂ of 11 that is too damped to count as a plasmon. The lowest zero that is sharp, or has little loss, is the plasmon at 18.27 eV.", "For light polarised along c, the ε₂ of the transitions between bands is already over 1 at 0.3 eV, the lowest energy that is looked at, so no onset is given. A clear window, in which it stays under 1 just above the plasmon, is looked for only where the plasmon lies under 5 eV.", "The absorption of a small sphere of it in water has no strong, clear peak between 0.5 and 5 eV, but rises to 52 μm² per μm³ by 5 eV. The sphere's plasmon needs ε₁ near −3.5 and a small ε₂.", "From 2.46 eV to 3.39 eV, ε₁ is negative for one polarisation and positive for another, and that is the widest of several such stretches. But to count as hyperbolic it has to be larger in size than ε₂ in both, and no such range is 0.05 eV wide. Within that stretch it comes nearest at 2.68 eV, where ε is −1.8 + 12i across c and 0.90 + 12i along c."]}, "run_times": {"this_property": ["r²SCAN single point with independent-particle optics (14 atoms, 288 k-points, 72-point k-mesh for the optics, 222 bands, k·p interpolation between the k-points): 4.9 min on 4 vCPUs (Intel Xeon Platinum 8175M)."]}}